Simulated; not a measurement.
{"formula": "La12Co5Ru", "space_group": "C2/m", "property": "Mössbauer parameters", "of": {"nucleus": "99Ru"}, "method": {"name": "r²SCAN+rVV10", "program": "dft", "known_error": "In our tests its isomer shifts missed 11 measured ones by 0.06 mm/s on average, of a range of 1.9."}, "notes": ["The parameters are for atoms at rest. Velocities are for the γ ray of 89.4 keV. The coupling is eQVzz, for the excited level's tabulated quadrupole moment Q of +231 mb (Stone, IAEA, INDC(NDS)-0833, 2021).", "The isomer shift is against Ru metal, from the density at the nucleus by a straight line that is fitted to the measured shifts of 11 sites. Four of those are complex ions, which we calculated in salts of our own choice. We haven't compared this nucleus's calculated couplings with measured ones.", "The remaining notes are on the crystal's structure and ground state.", "r²SCAN puts the magnetic metals Cr, Fe and Co too low in energy beside many of their compounds, so one that has been made can seem unstable, most of all where that element is among its competing phases."], "values": {"sites": {"Ru": {"isomer_shift_mm_per_s": 0.42, "quadrupole_coupling_mm_per_s": -0.14, "Vzz_1e21_V_per_m2": -1.87, "asymmetry": 0.13, "Vzz_axis": "at 60° to its shortest bond (to La)"}}}, "structure": {"cell": {"a": 7.095, "b": 12.231, "c": 12.638, "beta": 100.67}, "sites": [["La", "4i", 0.1227, 0, 0.3826], ["La", "4i", 0.2965, 0, 0.8857], ["La", "8j", 0.1287, 0.3305, 0.3821], ["La", "8j", 0.2044, 0.1662, 0.1137], ["Co", "2a", 0, 0, 0], ["Co", "4g", 0, 0.3337, 0], ["Co", "4h", 0, 0.1668, 0.5], ["Ru", "2d", 0, 0.5, 0.5]], "relaxed_in": "r²SCAN+rVV10", "starting_structure": "a calculated one from the Alexandria database"}, "ground_state": {"method": "r²SCAN+rVV10", "program": "dft", "energy_above_hull_meV_per_atom": 125, "magnetic_order": "none"}, "notes_on_the_results": {"notes": ["By Löwdin's projections, Ru's d orbitals hold 7.57 electrons, and dxy + dx²−y² − (dxz + dyz)/2 − dz² is −0.02, with z along the axis of Vzz. These counts move charge from anions to cations, so they compare only between sites with like neighbours, and to about 0.03 electron. A positive imbalance makes Vzz more positive, but uneven p orbitals, which aren't counted, often outweigh it."]}, "run_times": {"this_property": ["r²SCAN+rVV10 single point with electric field gradients, 2 runs (18 atoms): 43 s (168 k-points) and 87 s (405 k-points) on 16 vCPUs (AMD EPYC).", "r²SCAN+rVV10 single point (18 atoms, 168 k-points): 63 s on 16 vCPUs (AMD EPYC).", "Together these used 51 vCPU-minutes."]}}